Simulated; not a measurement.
{"formula": "CaCO3", "space_group": "Pnma", "property": "relaxed structure and ground state", "method": {"name": "LDA", "program": "dft", "in_general": "The crystal is relaxed with density functional theory in a plane-wave PAW code, using LDA, the local density approximation, with spin. DFT starts from a learned potential's guess (PET-MAD or PET-OMat) where that lies near the starting structure, and from the starting structure too where the guess goes far. A few collinear magnetic orders are tried wherever a moment survives, and the relaxation keeps the starting symmetry unless such an order lowers it. All this is at 0 K, for perfectly ordered crystals, without zero-point energy, spin–orbit coupling, a Hubbard U or long-range dispersion forces.", "caveats": ["Its PAW files were made for PBE, and in tests two programs' LDA formation energies typically differed by 0.01 eV per atom, and by 0.02 in oxides."]}, "structure": {"cell": {"a": 5.52, "b": 4.876, "c": 7.82}, "sites": [["Ca", "4c", 0.2399, 0.25, 0.0848], ["C", "4c", 0.0893, 0.25, 0.7376], ["O", "4c", 0.1008, 0.25, 0.5748], ["O", "8d", 0.091, 0.023, 0.8205]], "relaxed_in": "LDA", "starting_structure": "a measured one from the Crystallography Open Database", "before_relaxation": {"space_group": "Pnma", "cell": {"a": 5.743, "b": 4.962, "c": 7.969}, "sites": [["Ca", "4c", 0.2401, 0.25, 0.085], ["C", "4c", 0.0824, 0.25, 0.7381], ["O", "4c", 0.0945, 0.25, 0.5776], ["O", "8d", 0.0873, 0.025, 0.8199]]}}, "values": {"volume_Å3_per_atom": 10.52, "density_g_per_cm3": 3.16, "formation_energy_eV_per_atom": -2.581, "band_gap_eV": 4.03, "least_direct_gap_eV": 4.04, "magnetic_order": "none"}, "measured": ["Measured at an unlisted temperature: a = 5.743 Å, b = 4.962 Å and c = 7.969 Å (Caspi et al., Acta Crystallographica B, 2005; COD 2100187). The relaxed volume is 7.3% smaller. In the measured cell, the relaxed fractional coordinates put every atom within 0.05 Å of its measured place."], "notes_on_the_results": {"notes": ["Relaxed CaCO₃: space group Pnma, 20 atoms in the primitive cell, 10.52 Å³ per atom, 3.16 g/cm³", "Neighbours: Ca has 9 O at 2.35 to 2.59 Å. C has 3 O (1 at 1.27 and 2 at 1.28 Å). O1 has 1 C at 1.27 Å and 3 Ca (1 at 2.35 and 2 at 2.59 Å). O2 has 1 C at 1.28 Å and 3 Ca (1 at 2.38, 1 at 2.46 and 1 at 2.48 Å). The shortest Ca–C distance is 2.84 Å and Ca–Ca 3.78 Å.", "Formation energy: −2.581 eV per atom, from fcc Ca (space group Fm-3m), graphite (space group P6_3/mmc) and O₂ molecules.", "Magnetism: no moments survive from a start with parallel spins.", "Band gap (LDA): 4.03 eV, indirect, from a point near k = (0.4, 0, 0) to Γ. The least direct gap is 4.04 eV, at Γ. Here k is in the reciprocal axes of the conventional cell."]}, "run_times": {"this_calculation": ["LDA single point, 2 runs (20 atoms): 6 s (180 k-points) and 18 s (54 k-points, spin-polarised) on 4 vCPUs.", "LDA relaxation (20 atoms, 54 k-points, 6 steps): 34 s on 4 vCPUs (Intel Xeon).", "LDA single point with band energies, 2 runs (20 atoms, 54 k-points): 8 s (bands at 11 k-points) and 10 s (bands at 72 k-points) on 4 vCPUs.", "Together these used 5.1 vCPU-minutes."]}}